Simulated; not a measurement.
{"material": "AlN with Y on 16.7% of the cation sites, with the dopants confined to every second basal plane, stress-free", "series": ["AlN with 8 Y on cation sites, in a cell of 48 formula units, stress-free: the dopants' arrangement changes", "AlN with 8 X on cation sites, in a cell of 48 formula units, with the dopants confined to every second basal plane, stress-free: the element X changes", "AlN with n Y on cation sites, in a cell of 48 formula units, with the dopants confined to every second basal plane, stress-free: the number n changes"], "method": "Plane-wave PAW DFT in our DFT code, with static nuclei, in a neutral periodic cell of 48 formula units, Al40Y8N48. Structures were searched with the learned potential PET-MAD, which also proposed the steps, and relaxed on r²SCAN+rVV10's forces at the k-point (¼, ¼, ¼). Values in r²SCAN, PBEsol and LDA are each relaxed again in that functional, on its own lattice, and HSE06's are single points on the r²SCAN+rVV10 structures. Energies, gaps and charges are taken on four k-points that include Γ, after a search for lower electronic states, which also tries spin in the main method, and in the others if the gap is narrow. A gap is between the last filled and the first empty level there, a defect's included. The smooth cutoff is centred at 570 eV, or 510 eV in HSE06. The cell's size and c/a are free, and it keeps its hexagonal or cubic shape. VASP 6.6.1 repeated the r²SCAN+rVV10 points at (¼, ¼, ¼) and 600 eV. Coordinations are Hoppe's effective ones, with their weighted bond lengths. The layered structure is the wurtzite's own cell, relaxed with each column's mean buckling held at zero, so it needn't be a minimum. Rock salt and zinc blende have a quasi-random arrangement of their own. Two cells' levels are lined up by the mean electrostatic potential at their N atoms. There is no vibrational, surface or interface energy.", "known_errors": ["The checks against measurements give mean differences, for r²SCAN+rVV10 unless another method is named. Our marks were set beforehand. A value's is in brackets, and changes between compositions or stresses have to be within 50% of their size, with 80% going the right way.", "The lattice constant a, against AlScN and GaScN films: 0.8% off on 13 values (mark 1%); the changes are 31% off; 9 of 9 go the right way. This met our marks.", "The ratio c/a, against AlScN, AlBN, GaScN and ZnMgO films: 0.9% off on 20 values (mark 1.5%); the changes are 33% off; 12 of 12 go the right way. This met our marks.", "The HSE06 gap, against AlScN, AlBN, AlYN and ZnMgO films: 12% off on 13 values (mark 10%); the changes are 39% off; 7 of 8 go the right way. This missed our marks.", "The dopant's share past which rock salt is lower than wurtzite, against where it first appears in films: 33% off on 4 values (mark 25%). This missed our marks. It's 49% against 35 to 40% in AlScN, 37% against 58% in ZnMgO, and 19% against 30% in AlCrN.", "Other dopants weren't checked, nor the effects of vacancies or strain.", "VASP's r²SCAN+rVV10 differs by 1% on 7 energies (of 339 meV per formula unit on average).", "In undoped crystals, on 33 energies (of 350 meV per formula unit on average), the differences from the RPA are 3% for r²SCAN+rVV10, 5% for r²SCAN, 9% for PBEsol, 6% for LDA and 4% for HSE06.", "A doped cell's stress-free phases are searched twice, the second time harder. So a lower form may remain.", "Another quasi-random arrangement of the dopants changed 36 energies between phases by 5% on average, and 27 meV per formula unit at most."], "energy_over_the_wurtzite_phase_meV_per_formula_unit": {"layered hexagonal (held flat)": {"r²SCAN+rVV10": 263.2, "r²SCAN": 272.0, "PBEsol": 214.1, "LDA": 216.8, "HSE06": 253.1, "r²SCAN+rVV10 in VASP": 262.2, "methods_agree_on_the_sign": "yes"}, "rock salt": {"r²SCAN+rVV10": 326.5, "r²SCAN": 367.7, "PBEsol": 231.2, "LDA": 223.8, "HSE06": 322.1, "r²SCAN+rVV10 in VASP": 323.2, "methods_agree_on_the_sign": "yes"}, "zinc blende": {"r²SCAN+rVV10": 42.9, "r²SCAN": 43.4, "PBEsol": 42.8, "LDA": 43.4, "HSE06": 47.7, "r²SCAN+rVV10 in VASP": 42.0, "methods_agree_on_the_sign": "yes"}}, "lowest_of_these": {"r²SCAN+rVV10": "wurtzite", "r²SCAN": "wurtzite", "PBEsol": "wurtzite", "LDA": "wurtzite", "HSE06": "wurtzite", "r²SCAN+rVV10 in VASP": "wurtzite"}, "changes": {"from": "AlN with Y on 16.7% of the cation sites, stress-free", "the wurtzite phase's own energy, in meV per formula unit": {"r²SCAN+rVV10": 38.9, "r²SCAN": 38.4, "PBEsol": 33.7, "LDA": 34.8, "HSE06": 39.0, "methods_agree_on_the_sign": "yes"}, "the layered hexagonal (held flat) phase's energy over the wurtzite phase's, in meV per formula unit": {"r²SCAN+rVV10": 25.9, "r²SCAN": 26.2, "PBEsol": 23.1, "LDA": 24.8, "HSE06": 23.1, "methods_agree_on_the_sign": "yes"}, "the rock salt phase's energy over the wurtzite phase's, in meV per formula unit": {"r²SCAN+rVV10": -38.9, "r²SCAN": -38.3, "PBEsol": -33.7, "LDA": -34.8, "HSE06": -39.0, "methods_agree_on_the_sign": "yes"}, "the zinc blende phase's energy over the wurtzite phase's, in meV per formula unit": {"r²SCAN+rVV10": -39.0, "r²SCAN": -38.4, "PBEsol": -33.8, "LDA": -34.8, "HSE06": -39.0, "methods_agree_on_the_sign": "yes"}, "the wurtzite phase's gap, in eV": {"r²SCAN+rVV10": -0.37, "r²SCAN": -0.36, "PBEsol": -0.28, "LDA": -0.32, "HSE06": -0.39, "methods_agree_on_the_sign": "yes"}, "the wurtzite phase's last filled and first empty levels, in eV": {"HSE06": [0.17, -0.22]}}, "phases": {"wurtzite": {"search": "PET-MAD relaxed 51 starts, of which 51 kept this phase, and r²SCAN+rVV10 refined 2.", "r²SCAN+rVV10": {"a_A": 3.223, "c_A": 5.1, "c_over_a": 1.583, "mean_u": 0.3846, "least_and_most_buckling_of_a_column_A": [0.24, 0.71], "volume_per_cation_site_A3": 22.94, "by_element": {"Al": {"coordination": 4.0, "bond_A": 1.911, "bader_charge_e": 2.49}, "Y": {"coordination": 4.0, "bond_A": 2.183, "bader_charge_e": 1.95}, "N": {"coordination": 3.7, "bond_A": 1.927, "bader_charge_e": -2.4}}}, "r²SCAN": {"a_A": 3.227, "c_A": 5.109}, "PBEsol": {"a_A": 3.229, "c_A": 5.098}, "LDA": {"a_A": 3.204, "c_A": 5.057}, "gap_eV": {"r²SCAN+rVV10": 3.51, "r²SCAN": 3.54, "PBEsol": 2.97, "LDA": 3.09, "HSE06": 4.26}}, "layered hexagonal (held flat)": {"r²SCAN+rVV10": {"a_A": 3.41, "c_A": 4.363, "c_over_a": 1.279, "mean_u": 0.5, "least_and_most_buckling_of_a_column_A": [0.0, 0.0], "volume_per_cation_site_A3": 21.97, "by_element": {"Al": {"coordination": 4.3, "bond_A": 1.974, "bader_charge_e": 2.5}, "Y": {"coordination": 4.8, "bond_A": 2.183, "bader_charge_e": 1.96}, "N": {"coordination": 4.2, "bond_A": 1.995, "bader_charge_e": -2.41}}}, "r²SCAN": {"a_A": 3.414, "c_A": 4.371}, "PBEsol": {"a_A": 3.419, "c_A": 4.353}, "LDA": {"a_A": 3.393, "c_A": 4.315}, "gap_eV": {"r²SCAN+rVV10": 2.52, "r²SCAN": 2.56, "PBEsol": 1.99, "LDA": 2.1, "HSE06": 3.24}, "last_filled_and_first_empty_levels'_shifts_from_the_wurtzite_phase_eV": {"HSE06": [1.03, 0.02]}}, "rock salt": {"search": "PET-MAD relaxed 51 starts, of which 51 kept this phase, and r²SCAN+rVV10 refined 2.", "r²SCAN+rVV10": {"a_A": 4.229, "volume_per_cation_site_A3": 18.9, "by_element": {"Al": {"coordination": 5.5, "bond_A": 2.05, "bader_charge_e": 2.52}, "Y": {"coordination": 5.8, "bond_A": 2.259, "bader_charge_e": 1.98}, "N": {"coordination": 5.4, "bond_A": 2.073, "bader_charge_e": -2.43}}}, "r²SCAN": {"a_A": 4.236}, "PBEsol": {"a_A": 4.23}, "LDA": {"a_A": 4.196}, "gap_eV": {"r²SCAN+rVV10": 2.52, "r²SCAN": 2.58, "PBEsol": 1.96, "LDA": 1.9, "HSE06": 3.28}, "last_filled_and_first_empty_levels'_shifts_from_the_wurtzite_phase_eV": {"HSE06": [0.78, -0.2]}}, "zinc blende": {"search": "PET-MAD relaxed 51 starts, of which 51 kept this phase, and r²SCAN+rVV10 refined 2.", "r²SCAN+rVV10": {"a_A": 4.509, "volume_per_cation_site_A3": 22.91, "by_element": {"Al": {"coordination": 4.0, "bond_A": 1.909, "bader_charge_e": 2.48}, "Y": {"coordination": 4.0, "bond_A": 2.202, "bader_charge_e": 1.95}, "N": {"coordination": 3.7, "bond_A": 1.926, "bader_charge_e": -2.39}}}, "r²SCAN": {"a_A": 4.515}, "PBEsol": {"a_A": 4.514}, "LDA": {"a_A": 4.479}, "gap_eV": {"r²SCAN+rVV10": 3.31, "r²SCAN": 3.35, "PBEsol": 2.8, "LDA": 2.81, "HSE06": 4.03}, "last_filled_and_first_empty_levels'_shifts_from_the_wurtzite_phase_eV": {"HSE06": [-0.22, -0.45]}}}, "r²SCAN+rVV10_structure_of_the_wurtzite_phase": {"cell_A": [[9.668, 0.0, 0.0], [0.0, 11.164, 0.0], [0.0, 0.0, 10.201]], "fractional_positions": {"Al": "0.9993 0.0140 0.9978; 0.1593 0.2557 0.9987; 0.9968 0.1678 0.2490; 0.1567 0.4142 0.2441; 0.9926 0.0091 0.5023; 0.1515 0.2559 0.4979; 0.9985 0.1710 0.7493; 0.1631 0.4169 0.7555; 0.9950 0.4902 0.9990; 0.9922 0.6600 0.2611; 0.1590 0.9221 0.2569; 0.9860 0.4906 0.4991; 0.9958 0.6578 0.7463; 0.1620 0.9236 0.7543; 0.3320 0.1788 0.2604; 0.5103 0.4155 0.2524; 0.5094 0.2555 0.5010; 0.3270 0.1746 0.7447; 0.5013 0.4223 0.7509; 0.3333 0.4983 0.0012; 0.5030 0.7369 0.9978; 0.3410 0.6675 0.2492; 0.5108 0.9107 0.2612; 0.5122 0.7444 0.5014; 0.3381 0.6634 0.7585; 0.5024 0.9086 0.7467; 0.8372 0.2552 0.9976; 0.6685 0.1651 0.2638; 0.8312 0.4150 0.2493; 0.6752 0.9953 0.5039; 0.8322 0.2505 0.4987; 0.6724 0.1697 0.7377; 0.8324 0.4147 0.7495; 0.6673 0.5006 0.9967; 0.6670 0.6643 0.2583; 0.8366 0.9169 0.2653; 0.6760 0.4970 0.5003; 0.8280 0.7459 0.5009; 0.6635 0.6619 0.7447; 0.8406 0.9187 0.7396", "Y": "0.1605 0.7462 0.9952; 0.1629 0.7498 0.4961; 0.3360 0.0045 0.9997; 0.5034 0.2574 0.9949; 0.3413 0.0102 0.4900; 0.3333 0.4869 0.4895; 0.6767 0.0017 0.9947; 0.8291 0.7472 0.9972", "N": "0.9958 0.0028 0.1888; 0.1643 0.2484 0.1878; 0.9925 0.1684 0.4372; 0.1342 0.4093 0.4269; 0.0021 0.0074 0.6870; 0.1607 0.2546 0.6862; 0.9985 0.1765 0.9400; 0.1641 0.4178 0.9460; 0.9944 0.4994 0.1867; 0.1631 0.7491 0.2224; 0.9759 0.6495 0.4439; 0.1444 0.9341 0.4362; 0.9982 0.4943 0.6873; 0.1667 0.7505 0.7214; 0.9924 0.6381 0.9256; 0.1484 0.9324 0.9358; 0.3383 0.0032 0.2293; 0.5042 0.2478 0.2122; 0.3302 0.2048 0.4439; 0.5307 0.4091 0.4346; 0.3355 0.0017 0.7131; 0.5003 0.2541 0.6923; 0.3115 0.1847 0.9250; 0.5007 0.4372 0.9353; 0.3339 0.4955 0.1979; 0.5062 0.7490 0.1876; 0.3583 0.6728 0.4295; 0.5280 0.9022 0.4441; 0.3296 0.4991 0.7075; 0.4990 0.7443 0.6871; 0.3477 0.6551 0.9438; 0.5055 0.8900 0.9283; 0.6718 0.0001 0.2153; 0.8299 0.2493 0.1900; 0.6680 0.1616 0.4518; 0.8290 0.4105 0.4371; 0.6678 0.9990 0.6932; 0.8366 0.2525 0.6846; 0.6895 0.1798 0.9182; 0.8302 0.4152 0.9397; 0.6694 0.5015 0.1874; 0.8323 0.7515 0.2167; 0.6695 0.6597 0.4453; 0.8385 0.9147 0.4525; 0.6691 0.4975 0.6881; 0.8321 0.7484 0.6923; 0.6515 0.6530 0.9280; 0.8603 0.9260 0.9204"}}, "run_times": ["one phase's search with PET-MAD, and its r²SCAN+rVV10 relaxations in our DFT code, 4 runs (96 atoms): 158 to 224 s each on 8 vCPUs (AMD EPYC, Intel Xeon).", "one phase's search with PET-MAD, and its r²SCAN+rVV10 relaxations in our DFT code, 2 runs (96 atoms): 156 to 185 s each on 4 vCPUs (AMD EPYC).", "one route's r²SCAN+rVV10 relaxations and elastic bands in our DFT code, with starts and steps from PET-MAD (96 atoms): 559 s on 8 vCPUs (AMD EPYC 9755).", "r²SCAN+rVV10 single points in our DFT code, with a search for lower electronic states and Bader charges (96 atoms): 632 s on 8 vCPUs (AMD EPYC 9755).", "the phases, bands and saddle relaxed again in r²SCAN, in our DFT code, with steps from PET-MAD (96 atoms): 320 s on 8 vCPUs (AMD EPYC 9755).", "r²SCAN single points in our DFT code, with a search for lower electronic states (96 atoms): 251 s on 8 vCPUs (AMD EPYC 9755).", "the phases, bands and saddle relaxed again in PBEsol, in our DFT code, with steps from PET-MAD (96 atoms): 330 s on 8 vCPUs (AMD EPYC 9755).", "PBEsol single points in our DFT code, with a search for lower electronic states (96 atoms): 58 s on 8 vCPUs (AMD EPYC 9755).", "the phases, bands and saddle relaxed again in LDA, in our DFT code, with steps from PET-MAD (96 atoms): 406 s on 8 vCPUs (AMD EPYC 9755).", "LDA single points in our DFT code, with a search for lower electronic states (96 atoms): 55 s on 8 vCPUs (AMD EPYC 9755).", "HSE06 single points in our DFT code, with a search for lower electronic states (96 atoms): 31 s on one H100."]}